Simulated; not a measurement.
{"formula": "Mn3O4", "space_group": "I4_1/amd", "property": "relaxed structure and ground state", "method": {"name": "LAK", "program": "VASP 6.6.1", "in_general": "The crystal is relaxed with density functional theory in VASP, a plane-wave PAW code, using LAK, a meta-GGA functional, with spin. DFT starts from a learned potential's guess (PET-MAD or PET-OMat) where that lies near the starting structure, and from the starting structure too where the guess goes far. A few collinear magnetic orders are tried wherever a moment survives, and the relaxation keeps the starting symmetry unless such an order lowers it. All this is at 0 K, for perfectly ordered crystals, without zero-point energy, spin–orbit coupling, a Hubbard U or long-range dispersion forces. VASP gives the energies, forces and stresses, and our own optimiser moves the atoms and the cell, with the stress corrected for the finite cutoff."}, "caution": "Some of these results are doubtful; see the notes after them.", "values": {"volume_Å3_per_atom": 11.51, "density_g_per_cm3": 4.72, "formation_energy_eV_per_atom": -2.182, "band_gap_eV": 1.31, "least_direct_gap_eV": 1.31, "magnetic_order": "antiferromagnetic", "net_spin_moment_μB_per_formula_unit": 0.0, "largest_atomic_spin_moment_μB": 4.0}, "structure": {"origin_choice": 2, "cell": {"a": 5.814, "c": 9.53}, "sites": [["Mn", "4a", 0, 0.75, 0.125], ["Mn", "8d", 0, 0, 0.5], ["O", "16h", 0, 0.0284, 0.2562]], "relaxed_in": "LAK", "starting_structure": "a measured one from the Crystallography Open Database", "before_relaxation": {"space_group": "I4_1/amd", "origin_choice": 2, "cell": {"a": 5.769, "c": 9.46}, "sites": [["Mn", "4a", 0, 0.75, 0.125], ["Mn", "8d", 0, 0, 0.5], ["O", "16h", 0, 0.0277, 0.2592]]}}, "measured": ["Measured at 295 K: a = 5.769 Å and c = 9.460 Å (Baron et al., American Mineralogist 83, 786, 1998; COD 9001963). The relaxed volume is 2.3% larger. In the measured cell, the relaxed fractional coordinates put every atom within 0.03 Å of its measured place."], "notes_on_the_results": {"notes": ["Relaxed Mn₃O₄: space group I4_1/amd, 14 atoms in the primitive cell, 11.51 Å³ per atom, 4.72 g/cm³", "Neighbours: Mn1 has 4 O at 2.05 Å [MnO₄ tetrahedron, angles 105 to 112°]. Mn2 has 6 O (4 at 1.94 and 2 at 2.33 Å) [MnO₆ octahedron, uneven bonds, angles 83 to 97°]. O has 4 Mn (2 at 1.94, 1 at 2.05 and 1 at 2.33 Å). The shortest Mn–Mn distance is 2.91 Å.", "Formation energy: −2.182 eV per atom, from antiferromagnetic δ-Mn (space group Im-3m, not its usual form) and O₂ molecules.", "Magnetism: antiferromagnetic, with no net moment. Spins are opposed in all of the Mn2–Mn2 pairs at 2.91 Å and in half at 3.15 Å. The spins form (110) layers 1.0 Å apart, two up and two down. The moments within atomic spheres, whose radii are about 0.4 of each atom's shortest bond and so grow with it, are Mn1 ±4.00; Mn2 ±3.32; O ±0.08 and ±0.03 μB.", "This is the lowest state found from 13 collinear starts. On the structure relaxed from parallel spins, rougher runs with fewer k-points give the states these energies in meV per Mn, by the share of pairs that are opposed: this order (all of Mn2–Mn2 at 2.92 Å, half of Mn1–Mn2 at 3.48 Å and all of Mn1–Mn1 at 3.77 Å), −58; all of Mn2–Mn2 at 2.92 Å, half of Mn1–Mn2 at 3.48 Å and half of Mn1–Mn1 at 3.77 Å, −57; all of Mn2–Mn2 at 2.92 Å, half of Mn1–Mn2 at 3.48 Å and none of Mn1–Mn1 at 3.77 Å, −53; parallel, 0. With each relaxed and with the full k-points, this state lies 61 meV per Mn below parallel spins. The list leaves out further states, from −49 up.", "This order shifts atoms by up to 0.02 Å, which is averaged out in the structure above.", "Band gap (LAK): 1.31 eV, direct, at a point near k = (0.5, 0.5, 0.38). The valence bands are as high at a point near k = (0.43, 0.43, 0.57), to within 0.01 eV. Here k is in the reciprocal axes of the conventional cell."]}, "run_times": {"this_calculation": ["VASP, LAK single point, 16 runs (spin-polarised): from 3.4 min (14 atoms, 32 k-points, light settings) to 30 min (28 atoms, 32 k-points, light settings) on 4 vCPUs, summing to 2.5 h.", "VASP, LAK single point, 4 runs (spin-polarised): from 7.0 min (14 atoms, 128 k-points) to 25 min (28 atoms, 64 k-points) on 16 vCPUs, summing to 54 min.", "The learned potential PET-OMat, finite-difference Hessian to precondition DFT's relaxation, 4 runs: from 10 s (14 atoms) to 12 s (28 atoms) on 4 vCPUs, summing to 43 s.", "VASP, LAK relaxation, 4 runs (spin-polarised): from 6.8 min (14 atoms, 75 k-points, 3 steps) to 40 min (28 atoms, 16 k-points, 5 steps) on 16 vCPUs (AMD EPYC), summing to 66 min.", "VASP, LAK single point with band energies (14 atoms, 128 k-points, bands at 241 k-points, spin-polarised): 27 min on 16 vCPUs (AMD EPYC).", "Together these used 49 vCPU-hours."]}}